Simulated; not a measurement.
{"formula": "CuMg2GaS4", "space_group": "I-42m", "property": "point defect", "of": {"defect": "S vacancy"}, "method": {"name": "DD-RSH-CAM supercell at one k-point, with the atoms held where r²SCAN left them after a search in PBEsol, and corrected for its size", "program": "VASP 6.6.1, with our DFT code for the band gap and the permittivities, and pydefect 0.10.1 for the correction", "known_error": "Seven anion vacancies' levels were 0.2 eV from measured ones on average."}, "notes": ["Charges from +2 to −4 were calculated, in a supercell of 48 atoms whose images lie 10.3 Å apart. There, at one mean-value k-point, away from Γ, VASP relaxed 19 defect structures with PBEsol, and then, with r²SCAN, the best at each charge that the defect held. A relaxation stops, often at its first step in the second functional, once it is predicted to gain under 4 meV more in the first or 8 meV in the second, and that gain is counted. One that runs out of steps may have up to 50 meV left. The size correction (after Kumagai and Oba) uses a static permittivity of 7.5 to 7.7 by axis.", "The remaining notes are on the crystal's structure and ground state.", "r²SCAN puts Cu's and Ag's filled d levels too high, so such a compound's gap is typically 0.6 to 1.1 eV too narrow, and can close."], "caution": "Some of these results are doubtful; see the notes after them.", "structure": {"cell": {"a": 5.494, "c": 10.919}, "sites": [["Cu", "2a", 0, 0, 0], ["Mg", "4d", 0, 0.5, 0.25], ["Ga", "2b", 0, 0, 0.5], ["S", "8i", 0.2464, 0.2464, 0.384]], "relaxed_in": "r²SCAN", "starting_structure": "a calculated one, made by putting other elements into a structure from the Materials Project or the Crystallography Open Database and relaxing it with the learned potential PET-OMat"}, "values": {"host_band_gap_eV": 3.96, "stable_charges": [2, 0, -1, -2], "transition_levels": [{"charges": "+2/0", "above_valence_band_eV": 1.62, "below_conduction_band_eV": 2.34}, {"charges": "0/-1", "above_valence_band_eV": 3.8, "below_conduction_band_eV": 0.16}, {"charges": "-1/-2", "above_valence_band_eV": 3.95, "below_conduction_band_eV": 0.01}]}, "ground_state": {"method": "r²SCAN", "program": "our DFT code", "energy_above_hull_meV_per_atom": 38, "magnetic_order": "none"}, "notes_on_the_results": {"notes": ["VASP then ran DD-RSH-CAM on seven of the defect's structures and on the perfect cell, with the atoms held. Those are the states that were stable in r²SCAN or might become so, and the hybrid hasn't tested any other charge. The valence-band top is the perfect cell's highest level, moved by r²SCAN's step from its k-point to the true top, and the gap of 4.0 eV is DD-RSH-CAM's by our DFT code. DD-RSH-CAM's share of exact exchange falls from 100% at short range to 19% at long range, which is the inverse of the crystal's electronic permittivity, and is half way between at 0.4 Å. In our tests DD-RSH-CAM gives Cu₂O its measured gap, but makes those of CuCl, CuBr and CuI 0.5 to 0.8 eV too wide.", "As the Fermi level rises through the gap, the defect's charge goes from +2 to 0, then −1, then −2. (+2/0) lies 1.62 eV above the valence-band top and 2.34 eV below the conduction-band bottom. It takes more than one electron at once (negative U), and there the charge +1 lies 0.25 eV higher. (0/−1) lies 3.80 eV above the valence-band top and 0.16 eV below the conduction-band bottom. (−1/−2) lies 3.95 eV above the valence-band top and 0.01 eV below the conduction-band bottom.", "Counting from the valence-band top, the study from r²SCAN's energies, in HSE06's gap of 3.0 eV, has (+2/0) at 0.86 eV; (0/−1) at 2.92 eV. That puts (+2/0) 2.10 eV and (0/−1) 0.04 eV below HSE06's conduction-band bottom.", "At a charge of +2, its nearest Ga (at first 2.30 Å away) moves about 0.7 Å outwards, its nearest Cu (at first 2.34 Å away) moves about 0.65 Å outwards, and its 2 nearest Mg (at first 2.43 Å away) move about 0.6 Å outwards. At a charge of 0, its nearest Ga (at first 2.30 Å away) moves about 0.5 Å inwards, its nearest Cu (at first 2.34 Å away) moves about 0.6 Å outwards, and its 2 nearest Mg (at first 2.43 Å away) move about 0.2 Å inwards. At a charge of −1, with one unpaired electron and 46% of the atoms' spin on one Ga and one Cu, its nearest Ga (at first 2.30 Å away) moves about 0.35 Å inwards, its nearest Cu (at first 2.34 Å away) moves about 0.35 Å inwards, and its 2 nearest Mg (at first 2.43 Å away) move about 0.45 Å inwards. At a charge of −2, its nearest Ga (at first 2.30 Å away) moves about 0.3 Å inwards, its nearest Cu (at first 2.34 Å away) moves about 0.45 Å inwards, and its 2 nearest Mg (at first 2.43 Å away) move about 0.6 Å inwards.", "That near the conduction-band bottom, and at so high a charge, (−1/−2) may not lie in the gap at all, given the error of the correction for the cell's size.", "The charge −1 is stable by only 0.08 eV, which is within this method's error, so it may not be stable at all."]}, "run_times": {"this_property": ["Our DFT code, r²SCAN DFPT permittivity and Born charges with their ground state (8 atoms, 5×5×5 k-mesh, further k-points of its own for the field's response): 11 s on 16 vCPUs (AMD EPYC).", "Our DFT code, RPA@r²SCAN dielectric matrix at one q-point with its ground state (8 atoms, 4 k-points, 687 empty bands, 150 eV screening cutoff): 11 s on 16 vCPUs (AMD EPYC).", "Our DFT code, DD-RSH-CAM single point (8 atoms, 75 k-points): 32 s on 16 vCPUs (AMD EPYC).", "Our DFT code, DD-RSH-CAM's screened stand-in single point with band energies (8 atoms, 75 k-points, bands at 2 k-points): 47 s on 16 vCPUs (AMD EPYC).", "Our DFT code, r²SCAN single point (8 atoms, 75 k-points): 9 s on 4 vCPUs (Intel Xeon Platinum 8124M).", "Our DFT code, HSE06 single point with band energies (8 atoms, 75 k-points, bands at 2 k-points): 36 s on 16 vCPUs (AMD EPYC).", "Our DFT code, r²SCAN single point with band energies (8 atoms, 147 k-points, bands at 4 k-points): 6 s on 4 vCPUs (Intel Xeon 6975P-C).", "Our DFT code, r²SCAN DFPT Γ-point phonons, permittivity and Born charges with their ground state (8 atoms, 5×5×5 k-mesh, further k-points of its own for the field's response): 28 s on 16 vCPUs (AMD EPYC).", "pydefect, finite-size charge corrections, 28 runs: 2 to 3 s each on 4 vCPUs (AMD EPYC), summing to 71 s.", "Its runs, timed or not, include those on the perfect crystal, and the semilocal search for the defect's structures."]}}